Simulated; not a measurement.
{"material": "amorphous Al₄₄Si₄₀Ta₁₆ oxynitride with 16% N", "family": "silicate, aluminate and oxynitride glasses", "design": {"Al": 44, "Mg": 0, "Sr": 0, "La": 0, "Y": 0, "Sc": 0, "Ta": 16, "Ti": 0, "nitrogen": 16}, "nominal_atomic_percent": {"Al": 16.16, "Si": 14.69, "Ta": 5.88, "O": 53.14, "N": 10.12}, "method": "A learned potential (a NEP fitted to r²SCAN) cooled 16 melts of about 402 atoms from 3632 K at 7 K/ps in LAMMPS. Anions were kept from pairing in the melts, and any percentage of N in the name is of the anions. The densities and neighbours are the potential's, at 300 K, over the 16 that stayed amorphous. The mean coordination counts the anions around a cation, which lie within 2.4 Å of Al, 2.1 Å of Si and 2.6 Å of Ta, or 0.1 Å more for nitrogen. The neighbours are counted in the same way. The rest are means over small cells, which the potential quenched faster. r²SCAN in the DFT code relaxed the atoms without spin, in a cell whose volume the potential had set, and HSE06 was run on the result. A gap lies between a cell's highest filled and lowest empty levels at Γ, so tail and defect states count. The formation energy is from the elements' crystals and O₂ and N₂ molecules, with no correction. The quench is many orders of magnitude faster than any real melt's, and the glass has no hydrogen or pores, so a deposited film may be denser or lighter. This composition may crystallise, unmix or lose nitrogen when it is really melted.", "check_against_measurements": {"summary": "This method's density was compared with 56 measurements on bulk silicate, aluminate and oxynitride glasses, of which 23 were new after the potential's last refit. It was 4% low on average and 11% low at worst, in the only glass with Ta, and a change between two glasses was off by 3.7% (root mean square). Only one glass had Ti, and every one with nitrogen also had Mg, Sr, Sc, Y or La. The number density is the same quantity over the known mean mass, so it has the same errors. No deposited film was compared, and nor was any gap, formation energy or coordination number.", "properties": {"density": {"bar": "met", "least_change_taken_as_resolved": "8%"}, "number density": {"bar": "met", "least_change_taken_as_resolved": "8%"}}}, "density_g_per_cm3": {"mean": 3.674, "standard_error": 0.014}, "atoms_per_nm3": {"mean": 76.179, "standard_error": 0.273}, "mean_coordination": {"mean": 4.327, "standard_error": 0.01}, "formation_energy_ev_per_atom": {"mean": -2.642, "standard_error": 0.011}, "r2scan_gap_ev": {"mean": 3.017, "standard_error": 0.108}, "hse06_gap_ev": {"mean": 3.996, "standard_error": 0.102}, "each_glass_density_g_per_cm3": [3.706, 3.743, 3.636, 3.733, 3.594, 3.646, 3.69, 3.662, 3.64, 3.776, 3.68, 3.653, 3.752, 3.583, 3.641, 3.651], "neighbours": {"Al": {"O": {"number": 3.648, "distance_angstrom": 1.815}, "N": {"number": 0.628, "distance_angstrom": 1.892}}, "Si": {"O": {"number": 3.114, "distance_angstrom": 1.639}, "N": {"number": 0.896, "distance_angstrom": 1.718}}, "Ta": {"O": {"number": 3.913, "distance_angstrom": 2.009}, "N": {"number": 1.349, "distance_angstrom": 2.01}}}, "small_cells": {"asked": 6, "relaxed": 6, "with_hse06": 6, "whose_relaxation_ended_early": 0, "with_crystalline_order": 0}, "run_times": ["a learned potential's quench at 7 K/ps in LAMMPS, 4 melts to a run, 4 runs (400 to 403 atoms): 3,144 to 3,178 s each on 4 vCPUs (AMD EPYC).", "a learned potential's quench of 6 small cells in LAMMPS (82 atoms): 246 s on 4 vCPUs (AMD EPYC).", "r²SCAN relaxation, 6 runs (76 to 82 atoms): 32 to 70 s each on 16 vCPUs (AMD EPYC, Intel Xeon).", "r²SCAN single point, 6 runs (76 to 82 atoms): 5 to 12 s each on 16 vCPUs (AMD EPYC, Intel Xeon).", "HSE06 single point, 6 runs (76 to 82 atoms): 11 to 34 s each on 16 vCPUs (AMD EPYC, Intel Xeon)."]}